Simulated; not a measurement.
{"formula": "Ba3Fe2RhO9", "space_group": "P-3m1", "property": "electric field gradients and quadrupole couplings", "method": {"name": "r²SCAN+U (U = 2.5 eV on Fe)", "program": "dft", "known_error": "In our tests on 74 crystals, none a known magnet or with a U, 83 quadrupole couplings lay typically 10% from the measured ones, but small ones can be far off, and in four salts with nearly degenerate d orbitals Fe's Mössbauer splittings were mostly 1.6 to 3 times too large."}, "notes": ["The gradients are for atoms at rest. Vzz is the tensor's principal value of largest size. A coupling is the size of eQVzz/h, for the isotope's tabulated quadrupole moment Q (Stone, IAEA, INDC(NDS)-0833, 2021). A site's number counts its element's sites in the structure's order.", "The gradients are those of the magnetic state, whose order, uneven filling of the orbitals or slight distortion can give a site a gradient or an asymmetry that the structure's symmetry forbids. Where it makes a site's atoms differ, the largest is given. An NQR line leaves out the hyperfine field of that order, which would split it.", "The remaining notes are on the crystal's structure and ground state.", "r²SCAN+U can choose the wrong magnetic order, or give one to a crystal that really has none."], "caution": "The crystal's structure or ground state is in some doubt; see the notes after the results.", "values": {"sites": {"Ba1": {"Vzz_1e21_V_per_m2": 4.09, "asymmetry": 0.0, "isotope": "137Ba", "quadrupole_coupling_size_MHz": 23.3, "highest_NQR_line_MHz": 11.7}, "Ba2": {"Vzz_1e21_V_per_m2": -1.39, "asymmetry": 0.0, "isotope": "137Ba", "quadrupole_coupling_size_MHz": 7.93, "highest_NQR_line_MHz": 3.96}, "Fe": {"Vzz_1e21_V_per_m2": 2.09, "asymmetry": 0.0}, "Rh": {"Vzz_1e21_V_per_m2": 0.25, "asymmetry": 0.0}, "O1": {"Vzz_1e21_V_per_m2": 6.7, "asymmetry": 0.08, "Vzz_axis": "towards a neighbouring Fe", "isotope": "17O", "quadrupole_coupling_size_MHz": 4.15, "highest_NQR_line_MHz": 1.24}, "O2": {"Vzz_1e21_V_per_m2": 10.1, "asymmetry": 0.02, "Vzz_axis": "along its bonds to Fe and Rh", "isotope": "17O", "quadrupole_coupling_size_MHz": 6.27, "highest_NQR_line_MHz": 1.88}}}, "structure": {"cell": {"a": 5.693, "c": 6.982}, "sites": [["Ba", "1a", 0, 0, 0], ["Ba", "2d", "1/3", "2/3", 0.3359], ["Fe", "2d", "1/3", "2/3", 0.8543], ["Rh", "1b", 0, 0, 0.5], ["O", "3e", 0.5, 0, 0], ["O", "6i", 0.1618, 0.8382, 0.6605]], "relaxed_in": "r²SCAN+U (U = 2.5 eV on Fe)", "starting_structure": "a calculated one from the Alexandria database"}, "ground_state": {"method": "r²SCAN+U", "program": "dft", "energy_above_hull_meV_per_atom": 15, "magnetic_order": "antiferromagnetic"}, "notes_on_the_results": {"notes": ["By Löwdin's projections, O1's p orbital along the axis of Vzz holds 1.61 electrons, and the two across it 1.72 each on average; O2's p orbital along the axis of Vzz holds 1.51 electrons, and the two across it 1.70 each on average. These counts move charge from anions to cations, so they compare only between sites with like neighbours, and to about 0.03 electron. In our tests an imbalance of under 0.2 electron followed the gradient poorly.", "The remaining notes are on the crystal's structure and ground state.", "The crystal lies 15 meV per atom above another structure of this formula, one built by analogy with a form of Ba₃Fe₂TiO₉, in space group P6_3mc.", "The electrons with a U may settle in several states, and this is the lowest that a search found in this cell.", "The crystal has moments on Rh, which has no U, and in our tests on such compounds the gap in r²SCAN+U was typically a third of HSE06's.", "The ground state leaves out spin–orbit coupling, which is strong on Rh, and can change or remove the moments, and with them the order and any gap."]}, "run_times": {"this_property": ["r²SCAN+U single point with electric field gradients (30 atoms, 144 k-points, spin-polarised): 21 s on 16 vCPUs (AMD EPYC).", "r²SCAN+U single point (30 atoms, 144 k-points, spin-polarised): 29 s on 16 vCPUs (AMD EPYC).", "Together these used 13 vCPU-minutes."]}}